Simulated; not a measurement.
{"material": "amorphous Al₆₈La₃₂ oxide", "family": "silicate glasses and oxynitrides", "design": {"base": "Al", "second": "La", "second_percent": 32, "third": null, "third_percent": 0, "fourth": null, "fourth_percent": 0, "nitrogen": 0}, "nominal_atomic_percent": {"Al": 27.2, "La": 12.8, "O": 60.0}, "method": "One cell of this glass, which learned potentials quenched from the melt and DFT then relaxed. One cell's values scatter about the glass's. Springs kept the hot anions from pairing. So fast a quench leaves more disorder than a real glass has, and the composition may really crystallise or unmix. VASP then calculated the cells in r²SCAN+rVV10 at one k-point, without spin. A cell counts as relaxed if no force is over 0.15 eV/Å. A learned potential proposes how the ions follow a strain or a field, and directions in which it slides are pinned. That can leave one cell's modulus a fifth too high. The moduli are Voigt's averages, an upper bound. Neighbours are counted within 1.32 times the cation's usual distance to its three nearest anions, and their means are over the cations. The mean bond length averages each kind of bond's median. The formation energy is from the elements' crystals and molecules, whose runs had their own cutoff and k-meshes, with no correction. The electrons' responses are plain r²SCAN's. The spectrum is of independent electrons on a finer mesh, with the empty bands raised by HSE06's shift. Tauc's line is fitted where α is 30,000 to 200,000 per cm, and no gap is given where it ends well below the cells' lowest transitions. The index is at 633 nm, from ε∞ in a finite field, with that spectrum's dispersion.", "check_against_measurements": {"summary": "Against measurements on dense films and bulk glasses of oxides and oxynitrides, this method's mean error, and its root-mean-square error in a change, were: density 1% low and 5% (45 cases); Young's modulus 18% low and 21% (29 cases); index 1% high and 3% (34 cases); dielectric constant κ 3% low and 37% (76 cases); Tauc gap 13% low and 23% (31 cases, and 1 with no value). Over amorphous materials of all sorts, they were 1% high and 2% for 50 bond lengths, and 1% high and 13% for 53 coordination numbers. No formation energy or thermal conductivity was compared.", "properties": {"density": {"bar": "met", "least_change_taken_as_resolved": "12%"}, "Young's modulus": {"bar": "missed, with an error in a change of 21% (23% among films), against a bar of 11% and 64% for predicting no change", "least_change_taken_as_resolved": "26%"}, "refractive index": {"bar": "missed, with an error in a change of 4.1% among films, against a bar of 3.5% and 19% for predicting no change", "least_change_taken_as_resolved": "7%"}, "dielectric constant κ": {"bar": "missed, with an error in a change of 37% (45% among films), against a bar of 15% and 90% for predicting no change", "least_change_taken_as_resolved": "45%"}, "Tauc gap": {"bar": "missed, with an error in a change of 23%, against a bar of 9% and 39% for predicting no change", "least_change_taken_as_resolved": "26%"}, "mean bond length": {"bar": "missed, with an error in a change of 2.7% among films, against a bar of 2% and 22% for predicting no change", "least_change_taken_as_resolved": "4%"}, "mean coordination number": {"bar": "missed, with an error in a change of 13% (15% among films), against a bar of 10% and 69% for predicting no change", "least_change_taken_as_resolved": "17%"}}}, "atoms_in_the_cell": {"Al": 27, "La": 13, "O": 60}, "density_g_per_cm3": 4.49, "youngs_modulus_gpa": 109.447, "mean_coordination": 5.275, "mean_bond_length_angstrom": 2.114, "formation_energy_ev_per_atom": -3.413, "static_dielectric_constant": 15.676, "refractive_index": 1.829, "tauc_gap_ev": 5.801, "bulk_modulus_gpa": 84.839, "shear_modulus_gpa": 42.587, "electronic_dielectric_constant": 3.277, "hse06_gap_between_levels_at_gamma_ev": 5.437, "failures": [], "structure_from_the_learned_potential": {"cubic_cell_side_angstrom": 10.93, "positions_angstrom": {"Al": [[1.179, 1.23, 3.93], [9.186, 1.71, 3.364], [5.89, 1.025, 4.12], [0.401, 9.673, 3.007], [3.634, 3.25, 3.969], [9.36, 8.975, 9.753], [9.824, 0.504, 0.733], [2.917, 5.492, 6.094], [7.555, 7.575, 8.162], [2.991, 10.014, 8.78], [4.575, 4.451, 8.206], [9.473, 5.509, 9.648], [9.115, 3.367, 0.782], [10.073, 10.28, 5.594], [8.306, 8.577, 3.851], [7.487, 4.602, 8.126], [0.236, 6.477, 0.529], [5.903, 9.939, 10.163], [7.021, 3.878, 2.74], [7.073, 1.44, 1.038], [0.977, 0.981, 7.172], [7.009, 9.956, 6.424], [8.795, 5.855, 5.469], [7.47, 3.266, 5.403], [5.489, 9.27, 2.398], [0.008, 7.111, 3.741], [1.0, 9.409, 0.004]], "La": [[3.401, 7.367, 10.223], [0.346, 3.715, 5.884], [3.54, 0.725, 1.243], [0.502, 7.608, 7.578], [8.83, 1.603, 8.568], [5.006, 1.313, 7.324], [7.24, 7.13, 0.728], [5.73, 6.7, 5.23], [3.004, 6.594, 2.598], [2.841, 9.304, 5.156], [4.911, 4.169, 0.43], [1.173, 3.662, 1.844], [1.696, 3.965, 9.335]], "O": [[7.669, 5.971, 6.885], [2.49, 4.286, 4.873], [8.409, 9.649, 5.299], [9.563, 7.652, 0.132], [7.218, 0.234, 7.67], [10.832, 2.489, 3.624], [1.596, 5.306, 7.215], [0.157, 10.308, 1.296], [0.168, 6.148, 9.495], [2.529, 2.149, 3.086], [7.158, 8.799, 2.582], [5.142, 9.076, 0.647], [6.616, 4.413, 4.36], [3.637, 5.304, 9.399], [10.481, 2.171, 0.593], [0.193, 9.224, 9.434], [4.713, 6.426, 0.863], [0.56, 9.277, 5.824], [2.686, 8.395, 8.162], [3.955, 4.423, 2.68], [7.067, 3.085, 7.082], [2.512, 10.198, 10.492], [0.297, 5.989, 2.44], [1.475, 7.869, 0.674], [6.098, 2.428, 2.174], [1.417, 8.189, 3.529], [6.046, 4.318, 9.095], [8.687, 3.285, 2.506], [6.489, 8.325, 6.902], [4.798, 2.23, 4.833], [7.161, 8.722, 9.703], [3.173, 7.001, 5.271], [8.523, 0.727, 1.94], [9.934, 8.503, 3.253], [10.487, 6.389, 5.306], [3.667, 2.975, 8.094], [1.811, 5.382, 0.473], [9.824, 4.902, 0.356], [9.137, 4.11, 8.608], [4.574, 5.272, 6.679], [10.208, 0.422, 6.952], [10.372, 0.125, 3.974], [2.481, 0.198, 7.579], [0.478, 2.447, 8.004], [5.731, 10.719, 5.454], [2.866, 2.682, 0.308], [7.66, 1.725, 4.455], [7.888, 2.517, 10.816], [7.962, 6.936, 4.368], [1.908, 10.643, 3.313], [6.94, 4.993, 1.43], [5.966, 0.584, 0.02], [9.101, 10.719, 10.247], [9.154, 8.287, 8.083], [4.541, 8.245, 3.458], [5.241, 0.022, 2.815], [7.846, 6.194, 9.356], [1.46, 1.548, 5.597], [9.026, 4.105, 5.417], [4.729, 10.238, 8.878]]}}, "structure_relaxed_by_dft": {"cubic_cell_side_angstrom": 10.892, "positions_angstrom": {"Al": [[1.173, 1.228, 3.918], [9.132, 1.691, 3.354], [5.856, 0.97, 4.176], [0.394, 9.638, 2.994], [3.625, 3.231, 3.969], [9.318, 8.948, 9.69], [9.781, 0.515, 0.73], [2.893, 5.452, 6.06], [7.542, 7.516, 8.12], [2.997, 9.96, 8.731], [4.56, 4.436, 8.176], [9.462, 5.515, 9.618], [9.069, 3.384, 0.787], [10.017, 10.238, 5.573], [8.274, 8.547, 3.851], [7.472, 4.575, 8.108], [0.248, 6.469, 0.539], [5.917, 9.912, 10.101], [6.973, 3.888, 2.707], [7.034, 1.458, 1.0], [0.986, 0.946, 7.145], [6.953, 9.891, 6.437], [8.751, 5.811, 5.44], [7.405, 3.243, 5.379], [5.481, 9.257, 2.386], [0.002, 7.082, 3.74], [0.987, 9.398, 10.883]], "La": [[3.379, 7.357, 10.208], [0.315, 3.678, 5.899], [3.543, 0.744, 1.216], [0.523, 7.572, 7.53], [8.815, 1.608, 8.538], [4.978, 1.312, 7.345], [7.237, 7.135, 0.742], [5.693, 6.666, 5.201], [2.994, 6.573, 2.623], [2.862, 9.3, 5.14], [4.885, 4.191, 0.423], [1.148, 3.662, 1.859], [1.681, 3.942, 9.324]], "O": [[7.637, 5.926, 6.857], [2.446, 4.258, 4.84], [8.351, 9.607, 5.301], [9.547, 7.627, 0.116], [7.184, 0.214, 7.665], [10.782, 2.473, 3.616], [1.579, 5.266, 7.185], [0.149, 10.283, 1.29], [0.206, 6.145, 9.474], [2.525, 2.14, 3.071], [7.143, 8.793, 2.582], [5.166, 9.064, 0.637], [6.572, 4.406, 4.336], [3.63, 5.317, 9.348], [10.447, 2.18, 0.616], [0.194, 9.219, 9.373], [4.713, 6.436, 0.889], [0.561, 9.262, 5.803], [2.69, 8.341, 8.12], [3.976, 4.428, 2.717], [7.049, 3.054, 7.069], [2.511, 10.168, 10.44], [0.285, 5.974, 2.43], [1.46, 7.873, 0.69], [6.038, 2.487, 2.065], [1.409, 8.16, 3.528], [6.027, 4.285, 9.066], [8.632, 3.268, 2.508], [6.444, 8.257, 6.9], [4.788, 2.214, 4.845], [7.184, 8.699, 9.651], [3.149, 6.972, 5.26], [8.464, 0.732, 1.919], [9.893, 8.47, 3.247], [10.443, 6.345, 5.296], [3.642, 2.961, 8.101], [1.843, 5.383, 0.497], [9.835, 4.889, 0.354], [9.151, 4.12, 8.552], [4.551, 5.206, 6.624], [10.158, 0.447, 6.902], [10.314, 0.119, 3.954], [2.505, 0.16, 7.505], [0.496, 2.392, 8.018], [5.641, 10.621, 5.476], [2.86, 2.685, 0.304], [7.586, 1.692, 4.436], [7.885, 2.514, 10.748], [7.928, 6.903, 4.346], [1.898, 10.606, 3.307], [6.977, 4.996, 1.385], [5.938, 0.605, 10.865], [9.073, 10.691, 10.2], [9.144, 8.212, 8.029], [4.532, 8.247, 3.462], [5.245, 0.05, 2.808], [7.815, 6.154, 9.325], [1.46, 1.548, 5.583], [8.974, 4.062, 5.379], [4.728, 10.168, 8.829]]}}, "run_times": ["melt and quench on the learned potential PET-MAD-S 1.6 (with VASP's single points, to correct its pressure), 6 runs (100 atoms): 5,394 to 8,168 s each on 4 vCPUs (AMD EPYC).", "r²SCAN+rVV10 relaxation in VASP, 6 runs (100 atoms): 460 to 786 s each on 16 vCPUs (AMD EPYC).", "r²SCAN response to a field in VASP, 4 runs (100 atoms): 2,182 to 2,895 s each on 16 vCPUs (AMD EPYC).", "r²SCAN+rVV10 force constants in VASP, 4 runs (100 atoms): 723 to 911 s each on 16 vCPUs (AMD EPYC).", "r²SCAN+rVV10 elastic constants in VASP, 5 runs (100 atoms): 941 to 4,863 s each on 16 vCPUs (AMD EPYC, Intel Xeon).", "HSE06 levels in VASP, 4 runs (100 atoms): 253 to 362 s each on 16 vCPUs (AMD EPYC).", "r²SCAN optical spectrum in VASP, 4 runs (100 atoms): 766 to 874 s each on 16 vCPUs (AMD EPYC, Intel Xeon).", "r²SCAN+rVV10 elastic constants in VASP, with no result: 1,528 s on 16 vCPUs (AMD EPYC)."]}